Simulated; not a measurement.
{"material": "Cmcm CaAg(001) on Pm-3n Cr₃Si(110)", "family": "joints between two conductors", "design": {"substrate": "Cr3Si", "film": "CaAg", "fit": 1}, "method": "One abrupt interface between two stoichiometric slabs in vacuum, at 0 K, with the film strained to the substrate. Each crystal was relaxed beforehand in r²SCAN+rVV10 in VASP. The learned potential PET-MAD ranked its faces and endings, and with D3 chose the arrangement, and but for a ferromagnet set the film's thinning and inner displacements and each slab's far face, which DFT holds as they are. r²SCAN+rVV10 in our DFT code (PAW, 480 eV, dipole correction) relaxed up to 6 Å on each side of the interface, and the same atoms of each slab alone, for up to three pairs of endings. The values are those of the pair with the highest work of separation less what its two cuts cost in the potential.", "check_against_measurements": {"summary": "The works were compared with published values for 30 pairs. The 6 pairs of solid elements, whose values rest on estimated surface energies, were 0.27 J/m² off (root mean square), but the 24 of a metal on a carbide, nitride or boride, mostly measured as liquid drops and then raised by 28% (the median by which the solid metals' calculated surface energies exceed their liquids' measured surface tensions), were 1.3 J/m² too high on average, and their differences hardly beat predicting none (1.15 against 1.26 J/m²). The work functions of 41 faces, nearly all of elements, were 0.31 eV off, and 0.11 eV too low on average. Works between other compounds, and the distance, are unchecked. About a fifth of the library was added after this comparison: most of its magnets, ordered alloys and semimetals, every crystal of over 24 atoms, and those with Pr, Nd or a noble gas.", "properties": {"work of separation": {"bar": "missed, with an error in a change of 1.18 J/m², against a bar of 0.45 and 1.44 for predicting no change", "least_change_taken_as_resolved": "1.45 J/m²"}, "contact potential": {"bar": "missed, with an error in a change of 0.41 eV, against a bar of 0.30 and 0.82 for predicting no change", "least_change_taken_as_resolved": "0.45 eV"}}}, "known_limit": "Where a line on other endings gives only their values, their warnings weren't printed. Such an ending may have a field, charge in its bands, next to no gap or rearranged atoms, as about half of those in a test of junctions did.", "warnings": ["Nothing tests whether the two crystals would react, or whether this interface could be grown. Other faces, endings or oxygen contents can give very different values."], "substrate": {"formula": "Cr3Si", "space_group": "Pm-3n", "lattice_lengths_A": [4.466, 4.466, 4.466], "face": "(110)", "cells_in_the_ending": 1, "outer_planes_before_relaxing": "Cr₂, Cr₂ at 0.8 Å, Cr₂ at 1.6 Å, Si₂ at 2.4 Å", "bare_work_function_eV": 4.24}, "film": {"formula": "CaAg", "space_group": "Cmcm", "lattice_lengths_A": [3.979, 11.276, 4.695], "face": "(001)", "cells_in_the_ending": 1, "outer_planes_before_relaxing": "CaAg, CaAg at 2.3 Å", "bare_work_function_eV": 3.24}, "fit": "4 cells of CaAg(001) on 3 of Cr₃Si(110), with [100] along [1-11], in 84.6 Å² and 136 atoms; the film is strained by −2.8% and −3.0% in the plane and +3.0% along its normal", "values": {"work_of_separation_J_per_m2": 2.63, "shortest_distance_across_A": 2.56, "contact_potential_eV": -1.0}, "standard_errors": {}, "definitions": {"work_of_separation_J_per_m2": "The energy to part the interface into two relaxed slabs, with the film still strained.", "shortest_distance_across_A": "The shortest distance between an atom of the substrate and one of the film.", "contact_potential_eV": "The film's work function less the substrate's, on the bare faces that join."}, "search": ["the learned potential PET-MAD, with D3's dispersion, relaxed 64 placings of 3 pairs of endings, and has a work of separation of 2.68 J/m² for this one", "Cr₃Si ends, before relaxing and in one cell of its face, in Cr₂, Cr₂ at 0.8 Å, Cr₂ at 1.6 Å, Si₂ at 2.4 Å", "CaAg ends, before relaxing and in one cell of its face, in CaAg, CaAg at 2.3 Å"], "other_endings": ["in the same DFT with Cr₃Si ending in Si₂, Cr₂ at 0.8 Å, Cr₂ at 1.6 Å, Cr₂ at 2.4 Å, which ranks 0.35 J/m² behind: contact potential −1.43 eV and work of separation 2.28 J/m²", "in the same DFT with Cr₃Si ending in Si, Cr₂ at 0.8 Å, Cr₂ at 1.6 Å, Cr₂ at 2.4 Å, which ranks 0.44 J/m² behind: contact potential −1.53 eV and work of separation 2.13 J/m²"], "bonding": "shortest distance across 2.56 Å (Ag–Cr, the film's atom first); contacts within 1.17 times their covalent radii and 0.7 Å of both atoms' shortest: Ag–Cr 21.3 per nm² at 2.56–3.23 Å, Ca–Cr 18.9 per nm² at 2.84–3.51 Å", "structure": {"cell_A": [[4.466, 6.316, 0.0], [-8.932, 6.316, 0.0], [0.0, 0.0, 38.4]], "symbols": "Si Si Cr Cr Cr Cr Cr Cr Si Si Cr Cr Cr Cr Cr Cr Si Si Cr Cr Cr Cr Cr Cr Si Si Cr Cr Cr Cr Cr Cr Si Si Cr Cr Cr Cr Cr Cr Si Si Cr Cr Cr Cr Cr Cr Si Si Cr Cr Cr Cr Cr Cr Si Si Cr Cr Cr Cr Cr Cr Si Si Cr Cr Cr Cr Cr Cr Si Si Cr Cr Cr Cr Cr Cr Si Si Cr Cr Cr Cr Cr Cr Si Si Cr Cr Cr Cr Cr Cr Ca Ag Ca Ag Ca Ag Ca Ag Ca Ag Ca Ag Ca Ag Ca Ag Ca Ag Ca Ag Ca Ag Ca Ag Ca Ag Ca Ag Ca Ag Ca Ag Ca Ag Ca Ag Ca Ag Ca Ag", "substrate_atoms": 96, "positions_from_the_learned_potential_A": [[-4.46, 6.3, 7.7], [-2.23, 9.49, 7.7], [-6.7, 5.57, 8.38], [-4.46, 10.22, 8.38], [-3.35, 7.9, 9.21], [-1.11, 7.89, 9.21], [-2.23, 10.32, 9.97], [-4.47, 11.79, 9.97], [-4.47, 9.48, 10.77], [-2.23, 6.31, 10.77], [-2.23, 8.68, 11.55], [-4.47, 7.11, 11.55], [-3.35, 11.05, 12.34], [-5.58, 4.74, 12.34], [-2.23, 7.11, 13.12], [-4.47, 8.68, 13.12], [-4.47, 6.32, 13.91], [-2.23, 9.47, 13.91], [-6.7, 5.51, 14.68], [-4.47, 10.27, 14.7], [-3.35, 7.9, 15.49], [-1.11, 7.89, 15.48], [-2.23, 10.26, 16.26], [-4.48, 11.82, 16.25], [-4.47, 9.44, 17.02], [-2.23, 6.36, 17.02], [-2.2, 8.65, 17.97], [-4.5, 7.14, 17.95], [-3.33, 11.05, 18.5], [-5.58, 4.76, 18.51], [-2.41, 6.91, 19.37], [-4.14, 8.77, 19.36], [-4.46, 12.61, 7.7], [2.24, 3.18, 7.7], [2.24, 5.57, 8.38], [0.0, 3.9, 8.38], [1.12, 1.58, 9.21], [-5.58, 7.89, 9.21], [2.23, 4.0, 9.97], [0.0, 5.47, 9.97], [0.0, 3.16, 10.77], [-6.7, 6.31, 10.77], [-6.7, 8.68, 11.55], [-0.0, 0.8, 11.55], [1.11, 4.74, 12.34], [-5.58, 11.05, 12.34], [-6.7, 7.11, 13.12], [0.0, 2.37, 13.12], [0.0, 0.0, 13.91], [2.23, 3.16, 13.91], [2.23, 5.52, 14.7], [-0.0, 3.96, 14.71], [1.11, 1.58, 15.49], [-5.58, 7.9, 15.47], [2.23, 3.96, 16.26], [-0.0, 5.52, 16.29], [-0.0, 3.14, 17.05], [-6.71, 6.33, 16.97], [-6.68, 8.65, 17.96], [-0.01, 0.82, 18.01], [1.1, 4.69, 18.57], [-5.54, 11.05, 18.54], [-6.86, 7.04, 19.22], [-0.06, 2.41, 19.39], [0.0, 6.3, 7.7], [-2.23, 3.18, 7.7], [-2.23, 5.57, 8.38], [-4.46, 3.9, 8.38], [1.12, 7.9, 9.21], [-1.11, 1.58, 9.21], [-2.23, 4.0, 9.97], [-4.47, 5.47, 9.97], [-4.47, 3.16, 10.77], [2.23, 6.31, 10.77], [-2.23, 2.36, 11.55], [-0.0, 7.11, 11.55], [-3.35, 4.74, 12.34], [-1.12, 4.74, 12.34], [2.23, 7.11, 13.12], [-0.0, 8.68, 13.12], [0.0, 6.32, 13.91], [-2.23, 3.16, 13.91], [-2.23, 5.52, 14.69], [-4.46, 3.96, 14.69], [1.12, 7.89, 15.49], [-1.12, 1.58, 15.49], [-2.22, 3.94, 16.29], [-4.47, 5.53, 16.25], [0.0, 9.46, 16.98], [2.23, 6.35, 17.04], [-2.22, 2.35, 18.06], [-0.0, 7.14, 18.02], [-3.38, 4.79, 18.49], [-1.14, 4.79, 18.58], [2.17, 6.44, 19.44], [0.28, 8.88, 19.24], [-6.02, 9.18, 30.7], [0.41, 4.63, 30.64], [-0.18, 2.68, 28.35], [-6.6, 7.23, 28.36], [-6.06, 9.22, 25.98], [0.32, 4.68, 25.98], [-0.13, 2.64, 23.68], [-6.52, 7.24, 23.51], [-6.3, 9.37, 21.18], [0.14, 4.58, 21.14], [-2.67, 4.44, 30.7], [-5.18, 6.21, 30.64], [-5.76, 4.26, 28.35], [-3.25, 2.49, 28.36], [-2.71, 4.49, 25.98], [-5.26, 6.26, 25.98], [-5.78, 4.32, 23.59], [-3.23, 2.52, 23.71], [-2.83, 4.41, 21.37], [-4.9, 6.38, 20.77], [-8.25, 6.02, 30.7], [-1.83, 1.47, 30.64], [2.06, 5.83, 28.35], [-4.37, 10.39, 28.36], [-8.29, 6.06, 25.98], [-1.91, 1.52, 25.98], [2.01, 5.85, 23.6], [-4.42, 10.38, 23.64], [-3.99, 12.23, 21.26], [-1.8, 1.75, 21.36], [-0.44, 7.6, 30.7], [-2.94, 9.37, 30.64], [-3.53, 7.41, 28.35], [-1.02, 5.65, 28.36], [-0.48, 7.64, 25.98], [-3.03, 9.41, 25.98], [-3.51, 7.55, 23.32], [-1.07, 5.51, 23.67], [-0.37, 7.37, 21.51], [-2.02, 9.75, 20.7]], "relaxed_positions_A": [[-4.46, 6.3, 7.7], [-2.23, 9.49, 7.7], [-6.7, 5.57, 8.38], [-4.46, 10.22, 8.38], [-3.35, 7.9, 9.21], [-1.11, 7.89, 9.21], [-2.23, 10.32, 9.97], [-4.47, 11.79, 9.97], [-4.47, 9.48, 10.77], [-2.23, 6.31, 10.77], [-2.23, 8.68, 11.55], [-4.47, 7.11, 11.55], [-3.35, 11.05, 12.34], [-5.58, 4.74, 12.34], [-2.23, 7.11, 13.12], [-4.47, 8.68, 13.12], [-4.47, 6.32, 13.91], [-2.23, 9.47, 13.91], [-6.7, 5.5, 14.7], [-4.47, 10.29, 14.71], [-3.34, 7.89, 15.5], [-1.11, 7.89, 15.5], [-2.22, 10.25, 16.28], [-4.48, 11.85, 16.28], [-4.45, 9.44, 17.03], [-2.22, 6.35, 17.06], [-2.2, 8.66, 18.02], [-4.48, 7.14, 17.98], [-3.36, 11.05, 18.51], [-5.6, 4.78, 18.5], [-2.44, 7.03, 19.41], [-4.26, 8.72, 19.37], [-4.46, 12.61, 7.7], [2.24, 3.18, 7.7], [2.24, 5.57, 8.38], [0.0, 3.9, 8.38], [1.12, 1.58, 9.21], [-5.58, 7.89, 9.21], [2.23, 4.0, 9.97], [0.0, 5.47, 9.97], [0.0, 3.16, 10.77], [-6.7, 6.31, 10.77], [-6.7, 8.68, 11.55], [-0.0, 0.8, 11.55], [1.11, 4.74, 12.34], [-5.58, 11.05, 12.34], [-6.7, 7.11, 13.12], [0.0, 2.37, 13.12], [0.0, 0.0, 13.91], [2.23, 3.16, 13.91], [2.23, 5.51, 14.71], [-0.0, 3.96, 14.72], [1.11, 1.59, 15.5], [-5.58, 7.9, 15.49], [2.23, 3.94, 16.28], [-0.01, 5.55, 16.32], [-0.0, 3.14, 17.08], [-6.72, 6.35, 17.0], [-6.67, 8.68, 17.99], [-0.03, 0.8, 18.05], [1.13, 4.72, 18.59], [-5.55, 11.02, 18.52], [-6.84, 7.08, 19.29], [0.14, 2.4, 19.42], [0.0, 6.3, 7.7], [-2.23, 3.18, 7.7], [-2.23, 5.57, 8.38], [-4.46, 3.9, 8.38], [1.12, 7.9, 9.21], [-1.11, 1.58, 9.21], [-2.23, 4.0, 9.97], [-4.47, 5.47, 9.97], [-4.47, 3.16, 10.77], [2.23, 6.31, 10.77], [-2.23, 2.36, 11.55], [-0.0, 7.11, 11.55], [-3.35, 4.74, 12.34], [-1.12, 4.74, 12.34], [2.23, 7.11, 13.12], [0.0, 8.68, 13.12], [0.0, 6.32, 13.91], [-2.23, 3.16, 13.91], [-2.23, 5.51, 14.71], [-4.46, 3.97, 14.7], [1.12, 7.89, 15.49], [-1.12, 1.58, 15.5], [-2.21, 3.92, 16.32], [-4.47, 5.54, 16.27], [0.01, 9.45, 17.01], [2.23, 6.34, 17.05], [-2.24, 2.33, 18.08], [0.01, 7.14, 18.06], [-3.38, 4.77, 18.5], [-1.13, 4.76, 18.6], [2.05, 6.61, 19.42], [0.28, 9.03, 19.3], [-5.98, 9.21, 30.78], [0.44, 4.66, 30.72], [-0.14, 2.71, 28.43], [-6.57, 7.26, 28.44], [-6.02, 9.26, 26.06], [0.36, 4.71, 26.06], [-0.04, 2.63, 23.72], [-6.45, 7.18, 23.6], [-6.28, 9.37, 21.33], [0.19, 4.62, 21.15], [-2.63, 4.48, 30.78], [-5.14, 6.24, 30.72], [-5.72, 4.29, 28.43], [-3.22, 2.53, 28.44], [-2.67, 4.52, 26.06], [-5.22, 6.29, 26.06], [-5.73, 4.3, 23.6], [-3.12, 2.56, 23.77], [-2.78, 4.47, 21.43], [-4.93, 6.35, 20.86], [-8.22, 6.06, 30.78], [-1.79, 1.51, 30.72], [2.09, 5.87, 28.43], [-4.33, 10.42, 28.44], [-8.26, 6.1, 26.06], [-1.87, 1.55, 26.06], [2.07, 5.89, 23.69], [-4.35, 10.41, 23.75], [-4.0, 12.23, 21.31], [-1.7, 1.83, 21.35], [-0.4, 7.63, 30.78], [-2.91, 9.4, 30.72], [-3.49, 7.45, 28.43], [-0.98, 5.68, 28.44], [-0.44, 7.68, 26.06], [-2.99, 9.45, 26.06], [-3.48, 7.57, 23.4], [-1.0, 5.48, 23.72], [-0.28, 7.42, 21.6], [-2.06, 9.71, 20.68]], "largest_force_eV_per_A": 0.071}, "run_times": ["structure search with the learned potential PET-MAD and D3 (136 atoms): 386 s on 16 vCPUs (AMD EPYC).", "r²SCAN+rVV10 relaxation of a slab in our DFT code, 6 runs (96 to 136 atoms): 110 to 673 s each on 16 vCPUs (AMD EPYC, Intel Xeon).", "r²SCAN+rVV10 single point of a slab in our DFT code, 6 runs (96 to 136 atoms): 186 to 820 s each on 16 vCPUs (AMD EPYC, Intel Xeon).", "r²SCAN+rVV10 relaxation of a slab in our DFT code (40 atoms): 133 s on 16 vCPUs (Intel Xeon).", "r²SCAN+rVV10 single point of a slab in our DFT code (40 atoms): 336 s on 16 vCPUs (Intel Xeon)."]}